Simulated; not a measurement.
{"formula": "Sr2YRh4Sn3", "space_group": "P-4m2", "property": "relaxed structure and formation energy", "method": {"name": "r²SCAN", "program": "dft", "known_error": "On alloys and other crystals with few anions or none in our tests, it missed measured formation enthalpies by 0.05 eV per atom and volumes by 1.5% on average. Its competing phases and elements may have used any of our builds. Put on one zero, their energies agreed within 0.13 meV per atom in nine of ten, but about one magnetic run in fifty ended in another state."}, "notes": ["A learned potential took the relaxation's first steps, and DFT finished it. No distortion of lower symmetry was looked for, except any that an order of spins or orbitals brings, so the crystal may be unstable against one.", "The values with spin–orbit coupling rest on a further run, with no atom moved. All the others leave it out.", "The hull is built from a list of measured and predicted phases of these elements, in the same method. Most of those were relaxed by a learned potential and then loosely by DFT, which in a few left the potential's cell as it was.", "In our tests the cohesive energies of 22 transition metals missed by 0.4 eV per atom on average, and a compound carries its elements' errors in proportion.", "The states at the Fermi level are averaged over about 0.1 eV.", "A label such as Rh1 counts that element's sites, in the structure's order.", "Our list of phases has no other structure of this formula, so none was compared.", "r²SCAN puts grey tin, the reference for Sn, about 0.1 eV per atom too far below white tin, the metal (against the real difference in Mehl et al., arXiv:2010.07168). So a metal's formation energy can be about 0.1 eV too high for each Sn atom, as our fit to measured intermetallics also finds, with a wide scatter. That changes its energy above the hull only where elemental Sn is a competing phase."], "values": {"formation_energy_eV_per_atom": -0.732, "energy_above_hull_meV_per_atom": 19, "cohesive_energy_eV_per_atom": 4.66, "band_gap_eV": 0.0, "states_at_fermi_level_per_eV_per_atom": 0.48, "unenhanced_sommerfeld_coefficient_mJ_per_K2_per_mol_of_atoms": 1.12, "density_g_per_cm3": 7.5, "volume_Å3_per_atom": 22.85, "magnetic_order": "none", "formation_energy_with_spin_orbit_eV_per_atom": -0.729, "band_gap_with_spin_orbit_eV": 0.0, "states_at_fermi_level_with_spin_orbit_per_eV_per_atom": 0.48, "dimensions_of_bonding": 3, "is_polar": false, "nearest_neighbours_Å": {"Rh–Sn": 2.63, "Y–Rh": 2.77, "Sr–Sn": 3.42}, "neighbours": {"Sr": "6 Sn (4 at 3.42 and 2 at 3.77 Å), 8 Rh at 3.47 Å and 2 Y at 3.77 Å [1 more Sn at 4.03 Å]", "Y": "4 Rh at 2.77 Å, 4 Sn at 3.17 Å and 4 Sr at 3.77 Å [distorted cuboctahedron]", "Rh1 and Rh2": "4 Sn at 2.63 Å, 4 Rh at 3.17 Å and 4 Sr at 3.47 Å", "Rh3": "3 Sn (1 at 2.68 and 2 at 2.77 Å), 2 Y at 2.77 Å and 4 Sr at 3.47 Å", "Sn1": "4 Rh at 2.77 Å, 4 Y at 3.17 Å and 4 Sr at 3.77 Å [distorted cuboctahedron]", "Sn2": "5 Rh (4 at 2.63 and 1 at 2.68 Å) and 4 Sr at 3.42 Å [1 more Sr at 4.03 Å]"}, "lowest_mixture_of_other_formulas": [{"formula": "Sr3Rh4Sn4", "space_group": "I-43m", "share_of_atoms": 0.677, "formation_energy_eV_per_atom": -0.705, "structure_is_by_analogy": true}, {"formula": "YRh2", "space_group": "Fd-3m", "share_of_atoms": 0.162, "formation_energy_eV_per_atom": -0.774, "structure_is_from": "the Materials Project"}, {"formula": "YRhSn", "space_group": "P-62m", "share_of_atoms": 0.139, "formation_energy_eV_per_atom": -0.951, "structure_is_from": "the Materials Project"}, {"formula": "Sr2Sn", "space_group": "Pnma", "share_of_atoms": 0.023, "formation_energy_eV_per_atom": -0.753, "structure_is_from": "the Materials Project"}], "energy_above_that_mixture_meV_per_atom": 19}, "structure": {"cell": {"a": 4.485, "c": 11.36}, "sites": [["Sr", "2g", 0, 0.5, 0.267], ["Y", "1a", 0, 0, 0], ["Rh", "1c", 0.5, 0.5, 0.5], ["Rh", "1d", 0, 0, 0.5], ["Rh", "2g", 0, 0.5, 0.8575], ["Sn", "1b", 0.5, 0.5, 0], ["Sn", "2g", 0, 0.5, 0.6214]], "relaxed_in": "r²SCAN", "before_relaxation": {"source": "a calculated one from the Alexandria database", "space_group": "P-4m2", "cell": {"a": 4.513, "c": 11.446}, "sites": [["Sr", "2g", 0, 0.5, 0.2672], ["Y", "1a", 0, 0, 0], ["Rh", "1c", 0.5, 0.5, 0.5], ["Rh", "1d", 0, 0, 0.5], ["Rh", "2g", 0, 0.5, 0.8571], ["Sn", "1b", 0.5, 0.5, 0], ["Sn", "2g", 0, 0.5, 0.622]]}}, "notes_on_the_results": {"notes": ["The formation energy is relative to fcc Sr (ferromagnetic in r²SCAN, unlike the real metal; the moments lower that metal by about 8 meV per Sr atom), hcp Y (ferromagnetic in r²SCAN, unlike the real metal; the moments lower that metal by about 40 meV per Y atom), fcc Rh and grey Sn.", "No lower state came from starting with parallel or opposed spins."]}, "run_times": {"relaxation_and_ground_state": ["The learned potential PET-MAD, first guess at the structure, which DFT may not use (10 atoms): 13 s on 4 vCPUs (AMD EPYC).", "r²SCAN single point, 11 runs: from 12 s (10 atoms, 128 k-points, light settings) to 49 s (20 atoms, 64 k-points, spin-polarised, light settings) on 4 vCPUs (AMD EPYC), summing to 4.2 min.", "r²SCAN single point (20 atoms, 64 k-points, spin-polarised, light settings): 22 s on 16 vCPUs (AMD EPYC).", "r²SCAN relaxation (10 atoms, 192 k-points, 5 steps): 25 s on 16 vCPUs (AMD EPYC).", "r²SCAN single point with band energies (10 atoms, 196 k-points, bands at 121 k-points): 18 s on 16 vCPUs (AMD EPYC).", "r²SCAN single point with density of states (10 atoms, 147 k-points, 1,176-point k-mesh for the density of states): 15 s on 16 vCPUs (AMD EPYC).", "r²SCAN+SOC single point with density of states (10 atoms, 147 k-points, 1,176-point k-mesh for the density of states): 47 s on 16 vCPUs (AMD EPYC).", "Together these used 52 vCPU-minutes."]}}